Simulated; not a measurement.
{"material": "amorphous Y₀.₆Hf₀.₄O₁.₇ on monolayer MoS₂", "family": "amorphous insulators on monolayer channels", "design": {"channel": "MoS2", "host": "Y", "guest": "Hf", "share": 0.4, "nitrogen": 0}, "what": "one periodic stack of amorphous Y₀.₆Hf₀.₄O₁.₇ and monolayer MoS₂, with two interfaces", "formula": "Hf16Mo12Y24H8O72S24", "method": "A stack is periodic, with one perfect trigonal prismatic sheet of 12 formula units between the two faces of a film of the insulator. The film was melted and quenched alone by the learned potential PET-MAD, with every mass set to 25 u, and four hydrogens on each face, which extra anions balance (two H₂O in an oxide). Restraints kept it within 21 Å, the anions apart, and each hydrogen on an anion near its face. That potential, with D3's dispersion, laid the sheet on the film and set the stack's height. Then r²SCAN+rVV10 relaxed its atoms for up to about eight steps at Γ, and r²SCAN at one other k-point lined up the sheet and the film's middle by the potentials at their atoms. The insulator's edges are medians over 6 cells of the glass alone, which PET-MAD quenched and r²SCAN relaxed. They are from PBE0 with 1/ε∞ of exact exchange, in one snapshot of PET-MAD's zero-point and 300 K vibrations. The sheet is cut from the 2H crystal, as r²SCAN+rVV10 relaxes that. Its edges are the free sheet's in HSE06, each moved as spin–orbit coupling moves r²SCAN's. The code is our DFT code, but for the crystal, the spin–orbit shifts and the glass's ε∞, which are VASP's.", "check_against_measurements": {"summary": "This method failed its check, against 20 barriers for holes by photoemission on MoS₂ and WS₂ of one or more layers. A change of insulator was 1.31 eV off (root mean square), where 0.5 was allowed and predicting no change gives 1.28. The values were 1.0 eV off, and the worst, one each of TiO₂ and ZnO, 2.5 eV. Three changes of channel on silica were 0.95 eV off, against 0.57. Six conduction edges by internal photoemission were from 0.4 eV too low to 1.4 eV too high. These figures are from before hydrogen was tethered to the anions in the melt. The channel's gap, which the barrier for electrons subtracts, is unchecked, as are the density, the permittivity and the bonds.", "properties": {}}, "caveats": ["The barriers rest on the dipoles of the film's faces, which the potential and the assumed amount of hydrogen set, and the standard errors leave that out. The potential feels no long-range field, and nothing keeps a film unpolarised. So a stack's barriers are for the film's middle, between faces whose own can differ by 2 eV. An insulator that is grown on a sheet may meet it quite differently, and its screening of the sheet's gap isn't included.", "A stack has a gap if r²SCAN gives it over 0.3 eV at its one k-point. The others are averaged in, and the mean is unsound if they are the majority.", "By our own rule, a cell is partly crystallised if its cations' strongest Bragg peak is over half a perfect crystal's. Glassy ones have 0.15 to 0.4 of it, and some lie between.", "The hybrid's gaps of these glasses can miss those of real films by about 2 eV either way. Silica's is 9.9 eV against a measured 8.9 (Afanas'ev and Stesmans, 2000).", "The quick quench leaves defects in some films, such as molecules of water, or silicon with under four anions."], "this_stack": {"electron_barrier_ev": 3.249, "hole_barrier_ev": 0.659, "r2scan_gap_at_one_k_point_ev": 1.722}, "mean_of_all_stacks": {"electron_barrier_ev": 3.19, "hole_barrier_ev": 0.718, "percent_with_a_gap": 100.0}, "partly_crystallised": false, "strongest_bragg_peak_of_the_cations": 0.4, "closest_pair_across_without_hydrogen": {"atoms": "S–O", "angstrom": 2.92}, "hydrogens_on_no_anion": 0, "oxygens_with_two_or_more_hydrogens": 1, "quench_ps": 15.0, "structure_from_learned_potential": {"lattice_angstrom": [[11.0, 0.0, 0.0], [-5.5, 9.526, 0.0], [0.0, 0.0, 24.024]], "sites_fractional": [["Mo", 0.1655, 0.6809, 0.0606], ["S", 0.8317, 0.3519, 0.996], ["S", 0.8325, 0.3476, 0.125], ["Mo", 0.3321, 0.0141, 0.06], ["S", 0.9985, 0.6807, 0.9963], ["S", 0.0002, 0.6826, 0.1257], ["Mo", 0.1672, 0.1811, 0.0594], ["S", 0.8315, 0.8454, 0.9961], ["S", 0.8349, 0.8519, 0.1253], ["Mo", 0.3319, 0.5132, 0.0615], ["S", 0.9993, 0.1821, 0.9947], ["S", 0.998, 0.1837, 0.1214], ["Mo", 0.4971, 0.8457, 0.061], ["S", 0.1687, 0.5167, 0.9956], ["S", 0.1645, 0.5141, 0.1251], ["Mo", 0.4987, 0.3477, 0.061], ["S", 0.1661, 0.0135, 0.995], ["S", 0.1673, 0.0155, 0.1248], ["Mo", 0.666, 0.6802, 0.0622], ["S", 0.3341, 0.3493, 0.9959], ["S", 0.3307, 0.3457, 0.1257], ["Mo", 0.8313, 0.0138, 0.0591], ["S", 0.4997, 0.6785, 0.998], ["S", 0.4977, 0.6806, 0.1266], ["Mo", 0.6655, 0.1821, 0.0599], ["S", 0.3317, 0.847, 0.996], ["S", 0.3316, 0.8482, 0.1252], ["Mo", 0.8324, 0.5155, 0.0616], ["S", 0.4988, 0.1818, 0.9954], ["S", 0.4989, 0.1803, 0.1247], ["Mo", 0.0004, 0.8482, 0.0606], ["S", 0.6659, 0.5149, 0.997], ["S", 0.6648, 0.5126, 0.1263], ["Mo", 0.9991, 0.3512, 0.0591], ["S", 0.6618, 0.0117, 0.9956], ["S", 0.6661, 0.015, 0.1245], ["Y", 0.5789, 0.5657, 0.3226], ["O", 0.396, 0.3741, 0.48], ["O", 0.114, 0.6192, 0.3181], ["Hf", 0.5141, 0.4658, 0.6493], ["Y", 0.195, 0.1902, 0.3049], ["O", 0.5075, 0.5246, 0.5666], ["O", 0.7886, 0.2029, 0.8909], ["O", 0.511, 0.2102, 0.5375], ["O", 0.3077, 0.6004, 0.5492], ["O", 0.6309, 0.6884, 0.6527], ["O", 0.8255, 0.1931, 0.5224], ["Y", 0.59, 0.7493, 0.7385], ["O", 0.8735, 0.5016, 0.2708], ["Y", 0.978, 0.4045, 0.4973], ["O", 0.6606, 0.9522, 0.7949], ["O", 0.2144, 0.4572, 0.8189], ["Y", 0.9601, 0.044, 0.7532], ["Hf", 0.1868, 0.1806, 0.6429], ["Y", 0.6219, 0.4405, 0.5137], ["O", 0.9756, 0.2035, 0.8164], ["O", 0.5192, 0.4887, 0.8232], ["Y", 0.5445, 0.7788, 0.585], ["O", 0.4321, 0.3168, 0.3076], ["Y", 0.0862, 0.3943, 0.6754], ["Y", 0.3037, 0.7329, 0.4773], ["O", 0.0781, 0.9363, 0.7935], ["Hf", 0.2988, 0.4174, 0.5492], ["Hf", 0.5432, 0.2423, 0.3493], ["O", 0.2932, 0.4061, 0.6325], ["O", 0.6702, 0.2135, 0.6544], ["Y", 0.6538, 0.7811, 0.4361], ["Y", 0.5879, 0.0085, 0.867], ["O", 0.5206, 0.8587, 0.6756], ["O", 0.0297, 0.2265, 0.6108], ["O", 0.7088, 0.6955, 0.249], ["Y", 0.3077, 0.1199, 0.4823], ["O", 0.5305, 0.8216, 0.4945], ["Y", 0.8793, 0.4859, 0.3741], ["O", 0.7973, 0.9285, 0.5795], ["O", 0.0945, 0.6525, 0.5215], ["Y", 0.5793, 0.0627, 0.489], ["Hf", 0.3281, 0.389, 0.7816], ["O", 0.7128, 0.0058, 0.2958], ["Hf", 0.8215, 0.1381, 0.3727], ["O", 0.8999, 0.3699, 0.7257], ["Hf", 0.5201, 0.9185, 0.328], ["Hf", 0.7958, 0.4268, 0.6634], ["O", 0.4398, 0.5136, 0.7216], ["O", 0.0501, 0.9416, 0.4832], ["O", 0.0446, 0.5559, 0.8689], ["O", 0.9598, 0.748, 0.5759], ["O", 0.209, 0.1667, 0.5592], ["Hf", 0.9518, 0.7199, 0.4901], ["O", 0.3674, 0.9471, 0.8463], ["O", 0.2259, 0.395, 0.336], ["Y", 0.8601, 0.8114, 0.6389], ["Hf", 0.3223, 0.7965, 0.7022], ["O", 0.1904, 0.6165, 0.6641], ["Y", 0.1855, 0.8364, 0.3415], ["O", 0.8412, 0.4965, 0.473], ["Y", 0.7883, 0.1198, 0.6101], ["O", 0.0192, 0.7429, 0.4065], ["Hf", 0.0883, 0.6793, 0.6057], ["O", 0.6396, 0.4336, 0.7129], ["Hf", 0.6168, 0.3961, 0.7925], ["Y", 0.8997, 0.3603, 0.8204], ["Y", 0.9871, 0.9509, 0.396], ["O", 0.1705, 0.773, 0.7648], ["O", 0.2012, 0.5316, 0.4264], ["O", 0.9521, 0.4521, 0.6093], ["O", 0.1604, 0.2571, 0.7244], ["O", 0.9679, 0.1073, 0.3385], ["O", 0.6219, 0.99, 0.4006], ["O", 0.3443, 0.9448, 0.4898], ["O", 0.5038, 0.194, 0.4268], ["O", 0.9421, 0.6545, 0.6811], ["Y", 0.4504, 0.0882, 0.6155], ["Y", 0.8514, 0.9222, 0.2756], ["O", 0.1315, 0.318, 0.4913], ["O", 0.8272, 0.5457, 0.8024], ["O", 0.0837, 0.9495, 0.3144], ["O", 0.8174, 0.0646, 0.6969], ["O", 0.7536, 0.6843, 0.4836], ["O", 0.3436, 0.7934, 0.3835], ["Hf", 0.289, 0.0108, 0.7883], ["O", 0.408, 0.012, 0.7236], ["O", 0.4645, 0.7767, 0.8866], ["O", 0.8538, 0.0167, 0.4403], ["O", 0.7277, 0.2498, 0.337], ["O", 0.2067, 0.1722, 0.4035], ["Y", 0.6505, 0.0918, 0.7327], ["O", 0.383, 0.7153, 0.7635], ["O", 0.4563, 0.5765, 0.3954], ["Y", 0.9762, 0.0866, 0.5208], ["O", 0.5693, 0.9954, 0.5775], ["O", 0.2598, 0.8636, 0.627], ["O", 0.0499, 0.9937, 0.6734], ["O", 0.6556, 0.2326, 0.8058], ["Hf", 0.2742, 0.598, 0.3455], ["O", 0.3926, 0.2409, 0.6524], ["O", 0.4183, 0.0251, 0.3169], ["O", 0.3763, 0.2243, 0.792], ["O", 0.0492, 0.0963, 0.2323], ["O", 0.922, 0.3248, 0.4111], ["O", 0.6856, 0.4652, 0.6062], ["O", 0.8266, 0.7984, 0.7413], ["O", 0.4451, 0.7202, 0.2986], ["O", 0.6733, 0.4591, 0.3638], ["Hf", 0.9587, 0.7267, 0.7612], ["Hf", 0.2657, 0.3798, 0.4209], ["Y", 0.2667, 0.6823, 0.837], ["O", 0.7639, 0.7925, 0.356], ["H", 0.831, 0.4065, 0.2572], ["H", 0.9759, 0.5409, 0.27], ["H", 0.6992, 0.6558, 0.2124], ["H", 0.0428, 0.1502, 0.202], ["H", 0.8588, 0.1885, 0.9089], ["H", 0.072, 0.2795, 0.823], ["H", 0.0011, 0.5914, 0.8938], ["H", 0.5035, 0.7193, 0.898]]}, "structure_after_r2scan": {"lattice_angstrom": [[11.0, 0.0, 0.0], [-5.5, 9.526, 0.0], [0.0, 0.0, 24.024]], "sites_fractional": [["Mo", 0.1552, 0.6878, 0.0615], ["S", 0.8209, 0.3574, 0.9957], ["S", 0.8217, 0.3537, 0.126], ["Mo", 0.3218, 0.0206, 0.0607], ["S", 0.9883, 0.6879, 0.9966], ["S", 0.9889, 0.6887, 0.1267], ["Mo", 0.1553, 0.1873, 0.0607], ["S", 0.8206, 0.8525, 0.9966], ["S", 0.8237, 0.8579, 0.1266], ["Mo", 0.3214, 0.52, 0.0624], ["S", 0.9887, 0.1881, 0.9953], ["S", 0.9873, 0.19, 0.1235], ["Mo", 0.4872, 0.8525, 0.0621], ["S", 0.1578, 0.5229, 0.9961], ["S", 0.1531, 0.5201, 0.1264], ["Mo", 0.488, 0.3539, 0.0616], ["S", 0.1551, 0.0204, 0.9956], ["S", 0.1567, 0.022, 0.126], ["Mo", 0.6553, 0.6877, 0.063], ["S", 0.3224, 0.3552, 0.9964], ["S", 0.3203, 0.3518, 0.1268], ["Mo", 0.8208, 0.0209, 0.0603], ["S", 0.4889, 0.6852, 0.9984], ["S", 0.4877, 0.6869, 0.128], ["Mo", 0.6553, 0.1883, 0.0605], ["S", 0.3218, 0.8531, 0.9963], ["S", 0.321, 0.8545, 0.1267], ["Mo", 0.8217, 0.5214, 0.0619], ["S", 0.4882, 0.1883, 0.9956], ["S", 0.4887, 0.1868, 0.1259], ["Mo", 0.9893, 0.8555, 0.0614], ["S", 0.6549, 0.522, 0.9971], ["S", 0.6545, 0.5193, 0.127], ["Mo", 0.9878, 0.3561, 0.0598], ["S", 0.6511, 0.0178, 0.9961], ["S", 0.6553, 0.0218, 0.1258], ["Y", 0.579, 0.5607, 0.3227], ["O", 0.4001, 0.3712, 0.4793], ["O", 0.1141, 0.6143, 0.3185], ["Hf", 0.5163, 0.4643, 0.6492], ["Y", 0.1969, 0.1872, 0.305], ["O", 0.5095, 0.5213, 0.5663], ["O", 0.7938, 0.1991, 0.8925], ["O", 0.5171, 0.2104, 0.5363], ["O", 0.3088, 0.597, 0.5491], ["O", 0.6331, 0.6869, 0.6524], ["O", 0.8295, 0.1909, 0.5211], ["Y", 0.594, 0.7475, 0.7377], ["O", 0.8656, 0.4788, 0.2705], ["Y", 0.983, 0.402, 0.4962], ["O", 0.6696, 0.954, 0.7939], ["O", 0.217, 0.4584, 0.8185], ["Y", 0.9626, 0.0439, 0.753], ["Hf", 0.1912, 0.1796, 0.6427], ["Y", 0.6264, 0.4403, 0.5137], ["O", 0.9805, 0.2027, 0.8178], ["O", 0.5218, 0.488, 0.8234], ["Y", 0.5497, 0.78, 0.5849], ["O", 0.435, 0.3143, 0.3063], ["Y", 0.0869, 0.3906, 0.6755], ["Y", 0.3073, 0.7312, 0.477], ["O", 0.0809, 0.9361, 0.7928], ["Hf", 0.3016, 0.415, 0.5492], ["Hf", 0.5468, 0.2394, 0.348], ["O", 0.2969, 0.4041, 0.6326], ["O", 0.6733, 0.214, 0.6535], ["Y", 0.6575, 0.78, 0.4364], ["Y", 0.5922, 0.0109, 0.8635], ["O", 0.5269, 0.8611, 0.6762], ["O", 0.0363, 0.2268, 0.609], ["O", 0.7147, 0.6899, 0.2491], ["Y", 0.3129, 0.1187, 0.4818], ["O", 0.5335, 0.8203, 0.4946], ["Y", 0.8842, 0.4895, 0.3757], ["O", 0.8015, 0.9279, 0.5798], ["O", 0.098, 0.6494, 0.5212], ["Y", 0.5838, 0.0615, 0.4884], ["Hf", 0.3304, 0.3878, 0.7816], ["O", 0.7157, 0.0003, 0.296], ["Hf", 0.8244, 0.1344, 0.3726], ["O", 0.903, 0.3719, 0.7266], ["Hf", 0.5222, 0.9148, 0.3279], ["Hf", 0.7988, 0.4267, 0.6632], ["O", 0.4415, 0.5122, 0.7217], ["O", 0.0553, 0.9399, 0.483], ["O", 0.0448, 0.557, 0.8682], ["O", 0.9657, 0.7461, 0.5759], ["O", 0.2152, 0.1648, 0.5592], ["Hf", 0.9569, 0.7189, 0.4906], ["O", 0.3709, 0.9506, 0.8466], ["O", 0.2297, 0.3923, 0.3356], ["Y", 0.8633, 0.8078, 0.6385], ["Hf", 0.3266, 0.7965, 0.7019], ["O", 0.1943, 0.6138, 0.6653], ["Y", 0.1878, 0.8332, 0.3397], ["O", 0.8457, 0.4961, 0.4723], ["Y", 0.7932, 0.1215, 0.6088], ["O", 0.0237, 0.7411, 0.406], ["Hf", 0.093, 0.6756, 0.6055], ["O", 0.6435, 0.4342, 0.7134], ["Hf", 0.6205, 0.3962, 0.7929], ["Y", 0.9038, 0.359, 0.8199], ["Y", 0.9909, 0.9481, 0.3964], ["O", 0.1746, 0.7734, 0.7645], ["O", 0.2036, 0.5282, 0.4264], ["O", 0.9555, 0.4491, 0.6101], ["O", 0.1634, 0.255, 0.7245], ["O", 0.972, 0.1057, 0.3387], ["O", 0.6248, 0.9862, 0.4002], ["O", 0.3485, 0.943, 0.491], ["O", 0.5063, 0.1861, 0.425], ["O", 0.9459, 0.6537, 0.6812], ["Y", 0.4532, 0.087, 0.6138], ["Y", 0.8546, 0.9165, 0.2774], ["O", 0.1346, 0.3129, 0.4904], ["O", 0.8305, 0.548, 0.8036], ["O", 0.0835, 0.9455, 0.3129], ["O", 0.8289, 0.0769, 0.6962], ["O", 0.7593, 0.6852, 0.4838], ["O", 0.3456, 0.7909, 0.3827], ["Hf", 0.2914, 0.0108, 0.7876], ["O", 0.411, 0.0113, 0.7235], ["O", 0.4685, 0.7799, 0.8871], ["O", 0.8573, 0.0142, 0.44], ["O", 0.7294, 0.245, 0.3342], ["O", 0.2113, 0.1691, 0.4023], ["Y", 0.654, 0.0914, 0.7307], ["O", 0.39, 0.7193, 0.7644], ["O", 0.4587, 0.5746, 0.3955], ["Y", 0.9805, 0.0838, 0.5211], ["O", 0.574, 0.9952, 0.5775], ["O", 0.2646, 0.8602, 0.6268], ["O", 0.0526, 0.9922, 0.6727], ["O", 0.6602, 0.2316, 0.8054], ["Hf", 0.2759, 0.5946, 0.3458], ["O", 0.3973, 0.24, 0.6527], ["O", 0.4204, 0.0212, 0.3153], ["O", 0.3802, 0.2239, 0.7916], ["O", 0.0465, 0.0972, 0.2307], ["O", 0.9219, 0.3223, 0.4102], ["O", 0.6909, 0.4673, 0.6061], ["O", 0.8299, 0.7982, 0.7402], ["O", 0.4489, 0.7163, 0.2989], ["O", 0.6751, 0.4554, 0.3637], ["Hf", 0.9618, 0.7269, 0.7606], ["Hf", 0.2699, 0.3768, 0.4209], ["Y", 0.2686, 0.6836, 0.8358], ["O", 0.7685, 0.7905, 0.3567], ["H", 0.8201, 0.3766, 0.2746], ["H", 0.967, 0.5161, 0.2688], ["H", 0.724, 0.6416, 0.2175], ["H", 0.0251, 0.161, 0.2114], ["H", 0.8668, 0.1778, 0.9014], ["H", 0.0768, 0.2805, 0.823], ["H", 0.9904, 0.5988, 0.8804], ["H", 0.5111, 0.7219, 0.8892]]}, "definitions": "The barrier for holes is the channel's valence edge less the insulator's, and that for electrons is the insulator's conduction edge less the channel's. By our own rule, the glass's valence edge passes over one filled level for every 20 anions, which in oxides usually puts it 0.2 to 0.7 eV under the highest, and with nitrogen can put it further. Its conduction edge passes over up to as many empty levels that are spread over fewer than ten atoms.", "run_times": ["r²SCAN and HSE06 on the channel in our DFT code, 2 runs (3 to 12 atoms): 8 to 30 s each on 16 vCPUs (AMD EPYC, Intel Xeon).", "melt, quench and vibrations of the glass with PET-MAD, 6 runs (100 atoms): 817 to 2,435 s each on 4 vCPUs (AMD EPYC, Intel Xeon).", "r²SCAN relaxation of the glass in our DFT code, 6 runs (100 atoms): 162 to 617 s each on 16 vCPUs (AMD EPYC, Intel Xeon).", "levels of the glass in our DFT code, once with HSE06 and twice with dielectric-dependent PBE0, 6 runs (100 atoms): 438 to 1,400 s each on 16 vCPUs (AMD EPYC, Intel Xeon).", "melt and quench of the film with PET-MAD, 16 runs (120 atoms): 1,309 to 3,450 s each on 4 vCPUs (AMD EPYC).", "relaxation of the sheet on the film with PET-MAD and D3, 16 runs (156 atoms): 370 to 601 s each on 4 vCPUs (AMD EPYC).", "r²SCAN+rVV10 relaxation of the stack in our DFT code, 16 runs (156 atoms): 68 to 135 s each on 16 vCPUs (AMD EPYC, Intel Xeon)."]}